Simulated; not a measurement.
{"formula": "Sr6ScRu2O12", "space_group": "C2/m", "property": "surface energy and work function", "of": {"face": "(0 0 1)", "termination": "O, with 2 O at 0.10 Å beneath it as cut"}, "method": {"name": "r²SCAN on a slab", "program": "dft", "known_error": "In our r²SCAN tests on four faces of Fe and Ni, work functions were 0.25 to 1.0 eV too low, and Fe's mean surface energy matched measurement; other magnets' are untested."}, "notes": ["The slab was started in the crystal's magnetic order, and no other was tried at the face.", "The surface stress is rough: in our test on one face of a metal, it went from 0.8 to 1.9 N/m with the mesh and the thickness.", "The moments are sizes, for each element's outermost atoms, however deep those lie. Each is within a sphere whose radius is about 0.4 of its atom's shortest bond, so a change in that bond at the face changes the value by that alone.", "The cut breaks 12.8 Sr–O (2.38 to 2.48 Å) bonds per nm², for the two new faces together.", "The slab is bare and stoichiometric. A learned potential (PET-OMat) chose its cut and starting positions, from which r²SCAN relaxed it. A reconstruction may have been missed, and no other thickness was tried.", "The remaining notes are on the crystal's structure and ground state.", "Without a U, r²SCAN can turn an insulating oxide or halide with moments into a metal.", "r²SCAN can give a metal moments that are too large, or that the real one lacks, and can choose the wrong order."], "caution": "The crystal's structure or ground state is in some doubt; see the notes after the results.", "structure": {"cell": {"a": 16.791, "b": 5.599, "c": 6.883, "beta": 113.98}, "sites": [["Sr", "4i", 0.118, 0, 0.7122], ["Sr", "4i", 0.2124, 0, 0.2888], ["Sr", "4i", 0.4508, 0, 0.7108], ["Sc", "2a", 0, 0, 0], ["Ru", "4i", 0.3328, 0, 0.0015], ["O", "4e", 0.25, 0.25, 0], ["O", "4i", 0.0587, 0, 0.3334], ["O", "4i", 0.2805, 0, 0.6835], ["O", "4i", 0.3839, 0, 0.3171], ["O", "8j", 0.0855, 0.2583, -0.0025]], "relaxed_in": "r²SCAN", "starting_structure": "a guess, made by putting other elements into another crystal's structure, and relaxing or resizing it with learned potentials", "slab": {"atoms": 42, "thickness_A": 12.6, "surface_cell": {"a": 5.6, "b": 8.85, "gamma": 71.6}}}, "values": {"surface_energy_J_per_m2": 0.78, "work_function_eV": 2.45, "tensile_surface_stress_averaged_over_directions_N_per_m": 1.3, "outer_atoms_move_out_from_slab_middle_A": {"O": 0.01}, "moment_within_spheres_of_topmost_atoms_μB": {"Ru": 1.31}, "their_moment_within_spheres_in_the_crystal_μB": {"Ru": 1.31}}, "ground_state": {"method": "r²SCAN", "program": "dft", "energy_above_hull_meV_per_atom": 0, "magnetic_order": "ferromagnetic", "kind_of_order_is_decided_in_this_method": false}, "notes_on_the_results": {"notes": ["The remaining notes are on the crystal's structure and ground state.", "The magnetic order is undecided, since the lowest states are too close to rank with confidence.", "The ground state leaves out spin–orbit coupling, which is strong on Ru, and can change or remove the moments, and with them the order and any gap."]}, "run_times": {"this_property": ["The learned potential PET-OMat, first guess at the structure, which DFT may not use (21 atoms): 10 s on 4 vCPUs (AMD EPYC).", "The learned potential PET-OMat, screening and relaxations of candidate slabs, 4 runs: from 90 s (at most 168 atoms, 1 face) to 9.0 min (at most 96 atoms, 16 faces) on 16 vCPUs, summing to 16 min.", "r²SCAN relaxation in a fixed cell, 4 runs (spin-polarised, cell with vacuum): from 1.7 min (42 atoms, 49 k-points, 5 steps) to 8.8 min (84 atoms, 15 k-points, 8 steps) on 16 vCPUs (AMD EPYC), summing to 18 min.", "r²SCAN single point, 8 runs (spin-polarised): from 89 s (21 atoms, 1,100 k-points) to 16 min (84 atoms, 35 k-points, cell with vacuum) on 16 vCPUs (AMD EPYC), summing to 35 min.", "r²SCAN single point with band energies (42 atoms, 56 k-points, bands at 20 k-points, spin-polarised, cell with vacuum): 6.1 min on 16 vCPUs (AMD EPYC).", "Together these used 20 vCPU-hours.", "These runs were for 4 cuts of its faces together."]}}